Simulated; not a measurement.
{"what": "the Hf 4f and O 1s XPS lines at a defect", "defect": "a vacancy of O", "place": "3.8 Å from the electrode's outer plane at interface 2, in the amorphous HfO₂", "stack": "amorphous HfO₂ between TaN(001) electrodes with 4.8 more O per nm²", "series": ["XPS lines: A vacancy of O, in a stack of amorphous HfO₂ between TaN(001) electrodes with 4.8 more O per nm², by its depth"], "model": "The clean cell has 313 atoms and an area of 126 Å², with sides of 11.2 and 11.2 Å. It repeats the electrode and the oxide with no vacuum, so it's a shorted capacitor with two interfaces, whose outer planes of metal are 19.8 Å apart. The electrode is 5 atomic planes of stoichiometric rock-salt TaN(001). It has r²SCAN's lattice. The oxide has 6 O atoms beyond its formula for each interface. So thin a glass lies partly in layers along the electrodes. The learned potential PET-MAD melted the oxide and cooled it over 19 ps to its bulk's density, with springs that kept the electrode whole and the layers from mixing. r²SCAN took the lowest of 3 such stacks, tried 14 local disturbances on it (none of the last round lowered it by over 0.06 eV), and relaxed its atoms and period. It is one model, and a real interface has many structures. A barrier comes from a straight line through the oxide's inner potentials, extended towards the metal, though in a glass they can bend. ", "method": "XPS binding energies by ΔSCF in VASP 6.6.1, with plane waves to 420 eV and PAW potentials, in the meta-GGA r²SCAN, the meta-GGA LAK and the GGA PBEsol, each self-consistent. A binding energy is the total energy with one core electron taken from one atom, less the ground state's, with the atoms held. The valence electrons relax about the hole. The hole is spherical and has no spin, and the other core electrons are frozen, so there are no multiplets, spin–orbit splittings, satellites or widths. The structures were relaxed beforehand in our DFT code's r²SCAN. The runs have the one k-point (¼, ¼, 0), 0.2 eV of Gaussian smearing and no spin. The electron goes to the Fermi level, so the cell stays neutral. The hole's periodic images are removed by this study's own model of a Gaussian charge between grounded plates, with the oxide's calculated optical permittivity. The metal's electrons screen the hole, partly on its own atom, whose gain is counted in the bands within about 1 eV of the Fermi level. Holes are made only in the metal and within about 5.5 Å of it, since in so small a cell a further one and its images can pull the oxide's conduction band down to the Fermi level. The defect has the lowest form that a search found near its site, from starts that were built by rule or proposed by learned potentials. It's named as it was built, and its bonds show what it became. Only a few of the added and near atoms have a hole. Most near ones were picked for a bond to an added atom or for the largest change of their potential in our DFT code, so they aren't typical. The Fermi level sets its charge. Its own images are removed by that model too, with the static permittivity and a charge that is fitted to the far atoms' levels. The PAW files are Hf_sv_GW, N, O and Ta_sv_GW. Where mixing didn't settle, a run went on by direct minimisation, and any error from FEXCP is that first try's.", "known_errors": "Against measurements, this study's HSE06 values (r²SCAN's at metals) were off on average by 0.32 eV (28.4%) in 55 shifts of atoms at interfaces or defects (with the right sign in 50 of the 51 of 0.3 eV or more), 0.33 eV (12.1%) in 16 shifts between layers (with the right sign in 16 of the 16 of 0.3 eV or more) and 0.42 eV (42% of a typical shift of 1 eV) in 38 lines counted from another element's or from a metal's Fermi level. Our marks are 25% with nine right signs in ten for each of the first two groups, and 0.5 eV for the third. By those, the first misses. Without GeO₂'s values, whose miss led us to change Ge's PAW file, the first group was 0.29 eV (26.6%) off, and the first misses. 49 more measured values have no calculated one. A measured peak's assignment to a bonding is itself often inferred, and some were measured on another shell, as Ga's and Ge's 3d. Of the shifts in the first two groups, O's 12 were 0.50 eV (32.1%) off. As a test of the frozen core, HSE06's shifts between gas molecules were set against all-electron ΔSCF in PySCF: Hf 4f was, on average over 3 shifts, 0.29 eV (21%) too large; O 1s was, on average over 15 shifts, 0.02 eV (1%) off. The oxide's binding energies include this model's interface dipole, and are probably too high: against 18 measurements, such stacks' barriers for electrons in our DFT code's HSE06 were 0.8 eV off on average (25%) with oxidised interfaces and 1.3 eV (42%) with stoichiometric ones, mostly too low. In r²SCAN, in two stacks on Ru, a 4 × 4 mesh of k-points lowered the metal's line by 0.12 to 0.13 eV, which can be most of a metal atom's shift, and six of the oxide's by up to 0.06 eV (6% of a shift of 1 eV). In four stacks, twice the area moved eight of the oxide's lines by −0.07 to +0.12 eV. It raised most those whose hole draws part of an electron into the oxide, as happens where the barrier is low. ", "notes": ["No value is given where the hole and its periodic images pull an empty level of the oxide down to the Fermi level, and so draw electrons from the metal, which sudden photoemission need not do. That is so in r²SCAN, LAK and PBEsol for Hf223 in the clean stack, Hf252 in the clean stack, Hf275 in the clean stack and Hf252 with the defect."], "conventions": "A shift is positive where the binding energy is higher, and counts from a layer's mean line in the clean stack: Hf 4f and O 1s from that of the amorphous HfO₂. A mean line is that of the layer's regular inner atoms, with their mean initial state and the mean screening of up to three of them. In the oxide they are those 3 to 5.5 Å from the metal, which screens them more than it would a thick film, and so unevenly that this zero is uncertain by a few tenths of an eV. A shift's initial-state part is that of the core's Kohn–Sham level in the ground state, and its final-state part is the rest, which comes from how the hole is screened. Each binding energy is calculated as a difference from the same line in a gas, and put on an absolute scale by the measured O 1s at 539.9 eV in H₂O (as given in Huang, J. Chem. Theory Comput., 20, 7990, 2024). A shift uses no measured value. Bader charges are our DFT code's, in r²SCAN, without the hole. Atoms keep their numbers in the clean stack. A depth counts from the plane that divides two layers, which an interface's own atoms can lie on either side of. Added atoms follow the last. A change is an atom's binding energy with the defect, less its own in the clean stack. Places in Å count from the defect's centre, with z across the layers.", "mean_lines_of_the_clean_stack": [{"line": "Hf 4f", "layer": "amorphous HfO₂", "inner_atoms": 18, "of_which_a_hole_counts_in_the_mean": 0, "shift_eV": "the zero", "standard_deviation_of_their_initial_state_shifts_in_PBEsol_eV": 0.24}, {"line": "O 1s", "layer": "amorphous HfO₂", "inner_atoms": 33, "of_which_a_hole_counts_in_the_mean": 3, "shift_eV": "the zero", "O 1s binding energy from the Fermi level, eV": {"r²SCAN": 531.04, "LAK": 531.08, "PBEsol": 531.12}, "standard_deviation_of_their_initial_state_shifts_in_PBEsol_eV": 0.27, "part of the line that is screening by the other layers, in the continuum model, eV": -0.31}], "the_same_atoms_in_the_clean_stack": [{"atom": "Hf252", "place": "4.9 Å into the amorphous HfO₂ from the electrode's outer plane at interface 2", "bonds_angstrom": {"O137": 2.004, "O210": 2.047, "O280": 2.065, "O202": 2.101, "O278": 2.225, "O284": 2.242, "O261": 2.441}, "bader_charge": 2.69}, {"atom": "O312", "place": "1.8 Å into the amorphous HfO₂ from the electrode's outer plane at interface 2", "bonds_angstrom": {"Ta13": 1.872, "Hf178": 2.07}, "bond_angles_degrees": [107], "bader_charge": -1.22, "O 1s shift, eV": {"r²SCAN": -0.83, "LAK": -0.83, "PBEsol": -0.81}, "parts_of_PBEsol's_shift_eV": {"initial_state": -0.21, "final_state": -0.6}, "O 1s binding energy from the Fermi level, eV": {"r²SCAN": 530.21, "LAK": 530.25, "PBEsol": 530.31}, "its_gain_of_electrons_with_the_hole_in_r²SCAN": -0.01}, {"atom": "O261", "place": "4.2 Å into the amorphous HfO₂ from the electrode's outer plane at interface 2", "bonds_angstrom": {"Hf285": 2.123, "Hf178": 2.126, "Hf247": 2.252, "Hf252": 2.441}, "bader_charge": -1.38, "O 1s shift, eV": {"r²SCAN": 0.26, "LAK": 0.24, "PBEsol": 0.25}, "parts_of_PBEsol's_shift_eV": {"initial_state": 0.25, "final_state": 0.0}, "O 1s binding energy from the Fermi level, eV": {"r²SCAN": 531.29, "LAK": 531.31, "PBEsol": 531.38}, "its_gain_of_electrons_with_the_hole_in_r²SCAN": 0.0}], "with_the_defect": [{"place": "3.8 Å into the amorphous HfO₂ from the electrode's outer plane at interface 2", "new_bonds_angstrom": {"N23–Hf206": 2.64, "Hf299–O312": 2.1}, "broken_bonds_angstrom": {"Ta130–O142": 2.9, "Hf247–O261": 3.04}, "atoms_with_a_hole": [{"atom": "Hf252", "which": "2.0 Å from the defect's centre", "place": "5.0 Å into the amorphous HfO₂ from the electrode's outer plane at interface 2", "bonds_angstrom": {"O202": 2.012, "O210": 2.036, "O280": 2.053, "O261": 2.092, "O284": 2.146, "O278": 2.19}, "bader_charge": 2.69}, {"atom": "O312", "which": "1.8 Å from the defect's centre", "place": "2.2 Å into the amorphous HfO₂ from the electrode's outer plane at interface 2", "bonds_angstrom": {"Hf178": 2.014, "Hf299": 2.104, "Ta13": 2.384}, "bond_angles_degrees": [93, 124, 129], "bader_charge": -1.36, "O 1s shift, eV": {"r²SCAN": 0.01, "LAK": 0.04, "PBEsol": -0.05}, "parts_of_PBEsol's_shift_eV": {"initial_state": 0.3, "final_state": -0.35}, "O 1s binding energy from the Fermi level, eV": {"r²SCAN": 531.04, "LAK": 531.12, "PBEsol": 531.07}, "its_gain_of_electrons_with_the_hole_in_r²SCAN": 0.0, "change_eV": {"r²SCAN": 0.84, "LAK": 0.87, "PBEsol": 0.76}, "parts_of_PBEsol's_change_eV": {"initial_state": 0.51, "final_state": 0.25}}, {"atom": "O261", "which": "1.9 Å from the defect's centre", "place": "4.3 Å into the amorphous HfO₂ from the electrode's outer plane at interface 2", "bonds_angstrom": {"Hf178": 2.088, "Hf252": 2.092, "Hf285": 2.145}, "bond_angles_degrees": [111, 114, 134], "bader_charge": -1.4, "O 1s shift, eV": {"r²SCAN": 0.72, "LAK": 0.76, "PBEsol": 0.61}, "parts_of_PBEsol's_shift_eV": {"initial_state": 0.66, "final_state": -0.05}, "O 1s binding energy from the Fermi level, eV": {"r²SCAN": 531.76, "LAK": 531.83, "PBEsol": 531.73}, "its_gain_of_electrons_with_the_hole_in_r²SCAN": 0.0, "change_eV": {"r²SCAN": 0.47, "LAK": 0.52, "PBEsol": 0.36}, "parts_of_PBEsol's_change_eV": {"initial_state": 0.42, "final_state": -0.06}}], "near_atoms_angstrom": {"O312": [-0.6, 0.58, 1.58], "O261": [-0.51, -1.72, -0.52], "O202": [0.81, 0.9, -1.54], "Hf299": [0.72, 1.83, 0.51], "Hf252": [1.34, -1.0, -1.17], "Hf178": [-0.75, -1.42, 1.53], "O278": [2.44, 0.37, 0.13], "O308": [1.33, -1.55, 1.71], "O242": [-0.79, 2.59, -0.86], "O280": [0.55, -1.7, -2.93], "O210": [2.7, -2.32, -0.42], "Hf285": [-1.82, -2.28, -2.12], "O241": [-0.25, 3.29, 1.57], "O204": [1.99, 2.35, 2.02], "O286": [-3.36, -1.1, -1.16], "Hf256": [0.43, 2.72, -2.51], "O139": [1.86, 3.15, -0.79]}, "PBEsol's initial-state changes of the near atoms' lines, with no hole, eV": {"O312 1s": 0.51, "O261 1s": 0.42, "O202 1s": 0.38, "Hf299 4f": 0.15, "Hf252 4f": 0.2, "Hf178 4f": 0.04, "O278 1s": 0.31, "O308 1s": 0.15, "O242 1s": 0.03, "O280 1s": 0.01, "O210 1s": 0.2, "Hf285 4f": 0.11, "O241 1s": -0.12, "O204 1s": -0.01, "O286 1s": 0.02, "Hf256 4f": 0.23, "O139 1s": 0.0}}], "agreement_of_the_functionals_on_the_changes": {"margin": 0.1, "all methods": {"on_each_atom's_sign": {"agree": 2, "disagree": 0}, "on_each_pair's_order": {"agree": 1, "disagree": 0}}, "LAK against r²SCAN": {"on_each_atom's_sign": {"agree": 2, "disagree": 0}, "on_each_pair's_order": {"agree": 1, "disagree": 0}, "mean_difference": 0.04, "mean_absolute_difference_as_percent_of_the_mean_size": 6.1, "mean_absolute_difference_in_changes_between_atoms_as_percent_of_their_mean_size": 5.4}, "PBEsol against r²SCAN": {"on_each_atom's_sign": {"agree": 2, "disagree": 0}, "on_each_pair's_order": {"agree": 1, "disagree": 0}, "mean_difference": -0.095, "mean_absolute_difference_as_percent_of_the_mean_size": 14.5, "mean_absolute_difference_in_changes_between_atoms_as_percent_of_their_mean_size": 8.1}}, "median minutes for one hole on 32 CPUs, with each functional starting from the last one's orbitals": {"PBEsol": 11.7, "r²SCAN": 8.8, "LAK": 13.3}, "run_times": ["single points of the ground state in VASP, in PBEsol, then r²SCAN, then LAK, 2 runs (312 to 313 atoms): 1,284 to 2,441 s each on 32 vCPUs (AMD EPYC).", "single points with a core hole in VASP, in PBEsol, then r²SCAN, then LAK, 11 runs (312 to 313 atoms): 1,181 to 5,182 s each on 32 vCPUs (AMD EPYC, Intel Xeon)."]}